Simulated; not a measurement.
{"formula": "CaPt4Tl", "space_group": "F-43m", "property": "optical response and colour of a metal", "method": {"name": "r²SCAN", "program": "dft", "known_error": "In our tests on 21 metals, its reflectance near 633 nm missed the measured one by 4 percentage points in the median, but by 19 to 28 in copper, TiN and AuAl₂, and in an earlier test by 38 in VN."}, "notes": ["The spectrum is that of independent particles, without local fields or spin–orbit coupling. The free electrons' damping isn't calculated, but taken as 0.1 eV. The transitions between bands are smeared by 0.1 eV, and their lifetimes, which would smooth peaks and dips, are left out.", "A reflectance is a flat surface's at normal incidence, and the colour is that of its mirror reflection in daylight. They and ε are means over polarisations. The film is free-standing and has that mean ε, and the sunlight is AM1.5G. The sphere is far smaller than the wavelength, and a value for a range is a mean over photon energy. The dip is the lowest clear local minimum from 390 to 750 nm, and its place is only rough.", "The lowest plasmon is taken as the first energy at which ε₁ rises through zero with an ε₂ under 2, or under 5 if that zero is sharp. The strongest peak of energy loss can lie far higher. Over 8 eV ε₁ often grazes zero, so the plasmon can be many eV wide, and another zero could have counted. Its energy hasn't been tested against measurement."], "values": {"unscreened_plasma_energy_of_free_electrons_eV": 3.87, "lowest_plasmon_eV": 10.01, "interband_onset_eV": null, "reflectance_percent": {"450 nm": 59, "550 nm": 59, "633 nm": 58, "650 nm": 57}, "permittivity_at_633_nm": {"ε1": 5.3, "ε2": 31}, "dip_in_reflectance": {"wavelength_nm": 510, "reflectance_percent": 54}, "interband_ε2": {"0.5 eV": 46, "0.75 eV": 79, "1 eV": 24, "1.25 eV": 19, "1.5 eV": 27, "2 eV": 31, "3 eV": 20, "5 eV": 7.1}, "colour_CIELAB": {"L*": 81, "a*": 3, "b*": -1, "C*": 3}, "sunlight_absorbed_by_an_opaque_piece_percent": 41, "daylight_through_a_10_nm_film_percent": 17, "absorption_of_a_small_sphere_in_water_um2_per_um3": {"400 to 700 nm": 11, "700 to 1350 nm": 4.8}, "mean_interband_ε2_from_800_to_2500_nm": 39}, "structure": {"cell": {"a": 7.639}, "sites": [["Ca", "4a", 0, 0, 0], ["Pt", "16e", 0.6247, 0.6247, 0.6247], ["Tl", "4c", 0.25, 0.25, 0.25]], "relaxed_in": "r²SCAN", "starting_structure": "a calculated one, made by putting other elements into a structure from the Materials Project or the Crystallography Open Database and relaxing it with the learned potential PET-OMat"}, "ground_state": {"method": "r²SCAN", "program": "dft", "energy_above_hull_meV_per_atom": 0, "magnetic_order": "none"}, "notes_on_the_results": {"notes": ["The mean ε₁ first rises through zero at 0.43 eV, but with an ε₂ of 52 that is too damped to count as a plasmon. The lowest zero that is sharp, or has little loss, is the plasmon at 10.01 eV.", "Up to 8 eV, the mean ε₂ of the transitions between bands has local peaks of 81 at 0.7 eV and 31 at 2.0 eV. It is already over 1 at 0.3 eV, the lowest energy that is looked at, so no onset is given. A clear window, in which it stays under 1 just above the plasmon, is looked for only where the plasmon lies under 5 eV.", "Between 0.5 and 5 eV, a small sphere of it in water absorbs with its most prominent peak at 1.13 eV, where its cross-section for each volume is 6.6 μm² per μm³ and ε is −1.5 + 18i. By 5 eV that cross-section has risen further, to 65. The sphere's plasmon needs ε₁ near −3.5 and a small ε₂."]}, "run_times": {"this_property": ["r²SCAN single point with independent-particle optics (6 atoms, 8×8×8 k-mesh, 106 bands, k·p interpolation between the k-points): 58 s on 4 vCPUs (Intel Xeon)."]}}